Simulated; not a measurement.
{"material": "amorphous Al₀.₉Si₀.₁O₁.₅₅ on monolayer WS₂", "family": "amorphous insulators on monolayer channels", "design": {"channel": "WS2", "host": "Al", "guest": "Si", "share": 0.1, "nitrogen": 0}, "what": "one periodic stack of amorphous Al₀.₉Si₀.₁O₁.₅₅ and monolayer WS₂, with two interfaces", "formula": "Al48W12H8O86S24Si5", "method": "A stack is periodic, with one perfect trigonal prismatic sheet of 12 formula units between the two faces of a film of the insulator. The film was melted and quenched alone by the learned potential PET-MAD, with every mass set to 25 u, and four hydrogens on each face, which extra anions balance (two H₂O in an oxide). Restraints kept it within 21 Å, the anions apart, and each hydrogen on an anion near its face. That potential, with D3's dispersion, laid the sheet on the film and set the stack's height. Then r²SCAN+rVV10 relaxed its atoms for up to about eight steps at Γ, and r²SCAN at one other k-point lined up the sheet and the film's middle by the potentials at their atoms. The insulator's edges are medians over 6 cells of the glass alone, which PET-MAD quenched and r²SCAN relaxed. They are from PBE0 with 1/ε∞ of exact exchange, in one snapshot of PET-MAD's zero-point and 300 K vibrations. The sheet is cut from the 2H crystal, as r²SCAN+rVV10 relaxes that. Its edges are the free sheet's in HSE06, each moved as spin–orbit coupling moves r²SCAN's. The code is our DFT code, but for the crystal, the spin–orbit shifts and the glass's ε∞, which are VASP's.", "check_against_measurements": {"summary": "This method failed its check, against 20 barriers for holes by photoemission on MoS₂ and WS₂ of one or more layers. A change of insulator was 1.31 eV off (root mean square), where 0.5 was allowed and predicting no change gives 1.28. The values were 1.0 eV off, and the worst, one each of TiO₂ and ZnO, 2.5 eV. Three changes of channel on silica were 0.95 eV off, against 0.57. Six conduction edges by internal photoemission were from 0.4 eV too low to 1.4 eV too high. These figures are from before hydrogen was tethered to the anions in the melt. The channel's gap, which the barrier for electrons subtracts, is unchecked, as are the density, the permittivity and the bonds.", "properties": {}}, "caveats": ["The barriers rest on the dipoles of the film's faces, which the potential and the assumed amount of hydrogen set, and the standard errors leave that out. The potential feels no long-range field, and nothing keeps a film unpolarised. So a stack's barriers are for the film's middle, between faces whose own can differ by 2 eV. An insulator that is grown on a sheet may meet it quite differently, and its screening of the sheet's gap isn't included.", "A stack has a gap if r²SCAN gives it over 0.3 eV at its one k-point. The others are averaged in, and the mean is unsound if they are the majority.", "By our own rule, a cell is partly crystallised if its cations' strongest Bragg peak is over half a perfect crystal's. Glassy ones have 0.15 to 0.4 of it, and some lie between.", "The hybrid's gaps of these glasses can miss those of real films by about 2 eV either way. Silica's is 9.9 eV against a measured 8.9 (Afanas'ev and Stesmans, 2000).", "The quick quench leaves defects in some films, such as molecules of water, or silicon with under four anions."], "against_photoemission": "This very pair wasn't compared. In the check's Al₂O₃ on monolayer WS₂, the barrier for holes is 0.32 eV above one group's measured value. This design may miss by another amount.", "this_stack": {"electron_barrier_ev": 2.394, "hole_barrier_ev": 3.016, "r2scan_gap_at_one_k_point_ev": 2.037}, "mean_of_all_stacks": {"electron_barrier_ev": 1.955, "hole_barrier_ev": 3.457, "percent_with_a_gap": 93.75}, "partly_crystallised": false, "strongest_bragg_peak_of_the_cations": 0.189, "closest_pair_across_without_hydrogen": {"atoms": "S–O", "angstrom": 2.96}, "hydrogens_on_no_anion": 0, "oxygens_with_two_or_more_hydrogens": 0, "silicons_with_under_four_anions": 0, "quench_ps": 14.1, "structure_from_learned_potential": {"lattice_angstrom": [[10.97, 0.0, 0.0], [-5.485, 9.5, 0.0], [0.0, 0.0, 26.031]], "sites_fractional": [["W", 0.1684, 0.648, 0.0528], ["S", 0.8341, 0.3132, 0.9929], ["S", 0.8356, 0.3137, 0.1118], ["W", 0.3349, 0.9811, 0.0534], ["S", 0.0017, 0.6475, 0.9927], ["S", 0.0019, 0.6477, 0.1124], ["W", 0.1681, 0.1471, 0.0532], ["S", 0.8345, 0.8142, 0.9929], ["S", 0.8349, 0.8137, 0.113], ["W", 0.3349, 0.4801, 0.0524], ["S", 0.0014, 0.1465, 0.9929], ["S", 0.0017, 0.1481, 0.1131], ["W", 0.5022, 0.814, 0.0532], ["S", 0.1683, 0.481, 0.9927], ["S", 0.1686, 0.4814, 0.1124], ["W", 0.5015, 0.3128, 0.0531], ["S", 0.169, 0.9814, 0.993], ["S", 0.1676, 0.9807, 0.1133], ["W", 0.6685, 0.647, 0.053], ["S", 0.3353, 0.3132, 0.9929], ["S", 0.3354, 0.3149, 0.1129], ["W", 0.8354, 0.9808, 0.0534], ["S", 0.5032, 0.6476, 0.9931], ["S", 0.5001, 0.6457, 0.1122], ["W", 0.6671, 0.1456, 0.0531], ["S", 0.3364, 0.8157, 0.9933], ["S", 0.335, 0.8136, 0.1132], ["W", 0.835, 0.481, 0.0526], ["S", 0.5014, 0.1464, 0.9933], ["S", 0.5016, 0.1468, 0.1132], ["W", 0.002, 0.8145, 0.0528], ["S", 0.6675, 0.4799, 0.9929], ["S", 0.6686, 0.4804, 0.113], ["W", 0.0021, 0.3134, 0.0525], ["S", 0.6693, 0.9801, 0.9935], ["S", 0.6682, 0.9799, 0.1134], ["O", 0.0107, 0.1631, 0.6597], ["O", 0.1928, 0.4396, 0.8224], ["O", 0.4702, 0.2405, 0.4369], ["O", 0.2264, 0.8011, 0.4541], ["Al", 0.0591, 0.6263, 0.456], ["Al", 0.4158, 0.141, 0.2765], ["Al", 0.6155, 0.5523, 0.3209], ["O", 0.7422, 0.5212, 0.3672], ["Al", 0.6509, 0.7526, 0.7963], ["O", 0.8566, 0.0257, 0.8623], ["O", 0.6954, 0.5387, 0.2664], ["Al", 0.1861, 0.8789, 0.4018], ["Al", 0.9131, 0.2105, 0.529], ["O", 0.975, 0.5711, 0.315], ["O", 0.1143, 0.4305, 0.7116], ["O", 0.1997, 0.0561, 0.3961], ["Al", 0.4067, 0.8405, 0.6568], ["O", 0.8696, 0.4616, 0.2159], ["O", 0.0018, 0.838, 0.694], ["Al", 0.1612, 0.1188, 0.3358], ["O", 0.3871, 0.9048, 0.8247], ["Al", 0.527, 0.6924, 0.2669], ["O", 0.1951, 0.0881, 0.5954], ["Si", 0.1606, 0.5889, 0.701], ["O", 0.7475, 0.8964, 0.4052], ["O", 0.0353, 0.9279, 0.512], ["O", 0.7226, 0.6303, 0.6534], ["Al", 0.0097, 0.2359, 0.3231], ["O", 0.9622, 0.3808, 0.5448], ["O", 0.5077, 0.8467, 0.4303], ["Al", 0.3002, 0.2176, 0.4393], ["O", 0.4804, 0.6941, 0.817], ["O", 0.2001, 0.568, 0.443], ["O", 0.6801, 0.3132, 0.5082], ["Al", 0.3168, 0.8733, 0.7631], ["O", 0.6719, 0.3998, 0.7134], ["O", 0.2881, 0.4666, 0.5177], ["O", 0.7123, 0.9313, 0.7761], ["O", 0.968, 0.9628, 0.7842], ["Al", 0.671, 0.553, 0.5912], ["Al", 0.6294, 0.3072, 0.7684], ["Al", 0.6391, 0.7911, 0.5803], ["O", 0.0177, 0.7086, 0.4018], ["O", 0.9803, 0.788, 0.6025], ["Si", 0.116, 0.081, 0.5377], ["O", 0.0479, 0.2973, 0.4587], ["O", 0.3022, 0.3844, 0.4265], ["Al", 0.5913, 0.0122, 0.5592], ["O", 0.191, 0.2195, 0.7244], ["Al", 0.6633, 0.9541, 0.4648], ["Al", 0.6319, 0.5322, 0.7083], ["O", 0.4465, 0.2536, 0.7823], ["O", 0.2751, 0.8886, 0.6387], ["O", 0.7637, 0.461, 0.5834], ["Si", 0.2059, 0.4276, 0.4638], ["Si", 0.9078, 0.6378, 0.3525], ["Al", 0.7962, 0.6173, 0.8102], ["O", 0.539, 0.0312, 0.4967], ["O", 0.9108, 0.7811, 0.3353], ["O", 0.9742, 0.0538, 0.3277], ["Al", 0.0491, 0.254, 0.7219], ["O", 0.187, 0.2949, 0.3424], ["O", 0.687, 0.4345, 0.8212], ["Al", 0.0371, 0.8621, 0.7617], ["O", 0.4409, 0.4374, 0.8665], ["Al", 0.6477, 0.0343, 0.7389], ["O", 0.0124, 0.1377, 0.5522], ["Si", 0.8808, 0.0359, 0.8006], ["Al", 0.5846, 0.3337, 0.3819], ["O", 0.9162, 0.449, 0.4499], ["O", 0.7998, 0.1338, 0.4713], ["O", 0.5219, 0.2729, 0.2269], ["Al", 0.8622, 0.4496, 0.5232], ["O", 0.342, 0.1645, 0.6729], ["O", 0.7423, 0.7239, 0.85], ["Al", 0.416, 0.8951, 0.3089], ["O", 0.4991, 0.6103, 0.5986], ["O", 0.3468, 0.6526, 0.8937], ["Al", 0.9267, 0.7643, 0.5376], ["O", 0.9383, 0.1867, 0.7749], ["Al", 0.3069, 0.1595, 0.7398], ["Al", 0.352, 0.4603, 0.3552], ["O", 0.407, 0.7561, 0.267], ["Al", 0.9363, 0.427, 0.2768], ["O", 0.5078, 0.1936, 0.8766], ["Al", 0.6985, 0.393, 0.2475], ["O", 0.6234, 0.7526, 0.2117], ["O", 0.7539, 0.2978, 0.2885], ["Al", 0.3401, 0.0681, 0.6197], ["O", 0.4117, 0.9903, 0.2587], ["O", 0.7708, 0.1233, 0.5786], ["O", 0.5098, 0.3927, 0.5703], ["O", 0.4449, 0.5247, 0.2919], ["O", 0.8745, 0.2258, 0.3627], ["O", 0.5032, 0.1247, 0.5892], ["O", 0.2791, 0.3751, 0.6232], ["O", 0.0612, 0.6131, 0.6627], ["O", 0.2986, 0.842, 0.3617], ["O", 0.6303, 0.1479, 0.7849], ["O", 0.2538, 0.1198, 0.2848], ["O", 0.4647, 0.9237, 0.7189], ["O", 0.9705, 0.7101, 0.7972], ["O", 0.6453, 0.8842, 0.5261], ["O", 0.2486, 0.1849, 0.5026], ["O", 0.5253, 0.876, 0.6079], ["O", 0.7046, 0.6547, 0.7598], ["O", 0.5259, 0.1996, 0.3326], ["Al", 0.8658, 0.8024, 0.6482], ["O", 0.0276, 0.3416, 0.2721], ["Al", 0.3563, 0.5244, 0.8481], ["O", 0.5956, 0.9683, 0.8783], ["O", 0.6846, 0.2399, 0.4059], ["Al", 0.3858, 0.5372, 0.6566], ["O", 0.5904, 0.972, 0.3366], ["Al", 0.088, 0.7758, 0.6489], ["Al", 0.4537, 0.8096, 0.8586], ["Al", 0.8386, 0.8857, 0.3495], ["Al", 0.3769, 0.4393, 0.565], ["O", 0.2285, 0.9733, 0.7574], ["O", 0.4001, 0.6488, 0.3708], ["Al", 0.5387, 0.0739, 0.847], ["Al", 0.5041, 0.3321, 0.8472], ["Al", 0.5833, 0.1834, 0.4638], ["Al", 0.6839, 0.1694, 0.3409], ["Al", 0.8871, 0.2828, 0.4284], ["Al", 0.8343, 0.0817, 0.6351], ["O", 0.747, 0.1024, 0.6864], ["Al", 0.1942, 0.2031, 0.6514], ["O", 0.7836, 0.8958, 0.6275], ["Al", 0.5777, 0.8151, 0.3735], ["O", 0.6566, 0.7535, 0.3226], ["O", 0.7436, 0.7051, 0.5523], ["O", 0.2065, 0.7012, 0.747], ["O", 0.4659, 0.5094, 0.7064], ["Al", 0.607, 0.3012, 0.5686], ["O", 0.3182, 0.6534, 0.6676], ["O", 0.96, 0.6386, 0.5105], ["O", 0.4924, 0.4221, 0.3644], ["Al", 0.3289, 0.7382, 0.4159], ["H", 0.4758, 0.3205, 0.2125], ["H", 0.4042, 0.7993, 0.2347], ["H", 0.6914, 0.7229, 0.2069], ["H", 0.8778, 0.4136, 0.1859], ["H", 0.8054, 0.802, 0.8715], ["H", 0.1221, 0.3425, 0.8251], ["H", 0.2749, 0.6271, 0.9194], ["H", 0.7647, 0.0144, 0.8736]]}, "structure_after_r2scan": {"lattice_angstrom": [[10.97, 0.0, 0.0], [-5.485, 9.5, 0.0], [0.0, 0.0, 26.031]], "sites_fractional": [["W", 0.199, 0.6266, 0.0507], ["S", 0.8648, 0.2921, 0.9904], ["S", 0.8657, 0.2931, 0.1107], ["W", 0.3658, 0.9609, 0.0516], ["S", 0.0326, 0.627, 0.9901], ["S", 0.0328, 0.6269, 0.1106], ["W", 0.1986, 0.1262, 0.0508], ["S", 0.866, 0.794, 0.9902], ["S", 0.8647, 0.7921, 0.1108], ["W", 0.3657, 0.4595, 0.0498], ["S", 0.0321, 0.126, 0.9904], ["S", 0.0324, 0.1266, 0.1113], ["W", 0.5331, 0.7932, 0.0509], ["S", 0.1976, 0.4585, 0.9903], ["S", 0.1996, 0.4597, 0.1107], ["W", 0.5321, 0.2923, 0.0504], ["S", 0.1997, 0.9603, 0.9906], ["S", 0.1981, 0.9599, 0.1115], ["W", 0.6982, 0.6263, 0.05], ["S", 0.3652, 0.2916, 0.99], ["S", 0.3659, 0.2938, 0.1106], ["W", 0.8656, 0.96, 0.051], ["S", 0.5323, 0.6272, 0.9896], ["S", 0.531, 0.6243, 0.1101], ["W", 0.6983, 0.1256, 0.0509], ["S", 0.3669, 0.7962, 0.9915], ["S", 0.3659, 0.7928, 0.1114], ["W", 0.8657, 0.4601, 0.0503], ["S", 0.5321, 0.1253, 0.9908], ["S", 0.5328, 0.1272, 0.1115], ["W", 0.0325, 0.7934, 0.0506], ["S", 0.6985, 0.4592, 0.9898], ["S", 0.6982, 0.4599, 0.1103], ["W", 0.0321, 0.2925, 0.0507], ["S", 0.6997, 0.9598, 0.9907], ["S", 0.6988, 0.9595, 0.1114], ["O", 0.0008, 0.1683, 0.6613], ["O", 0.1919, 0.4184, 0.8135], ["O", 0.4647, 0.2462, 0.4373], ["O", 0.2224, 0.8094, 0.4553], ["Al", 0.0551, 0.634, 0.4567], ["Al", 0.4119, 0.1481, 0.2769], ["Al", 0.6114, 0.5563, 0.3216], ["O", 0.739, 0.5281, 0.3674], ["Al", 0.6405, 0.7539, 0.7962], ["O", 0.8449, 0.0329, 0.8628], ["O", 0.6883, 0.5411, 0.2665], ["Al", 0.1838, 0.8869, 0.4028], ["Al", 0.903, 0.2161, 0.5312], ["O", 0.9712, 0.5757, 0.3155], ["O", 0.1014, 0.4349, 0.7105], ["O", 0.1962, 0.0629, 0.3965], ["Al", 0.3978, 0.8469, 0.6562], ["O", 0.8657, 0.4659, 0.216], ["O", 0.9903, 0.8411, 0.6954], ["Al", 0.1581, 0.1268, 0.3364], ["O", 0.3739, 0.9043, 0.8247], ["Al", 0.5243, 0.6994, 0.2676], ["O", 0.1875, 0.0954, 0.5957], ["Si", 0.1503, 0.5939, 0.7001], ["O", 0.7472, 0.9005, 0.4062], ["O", 0.0258, 0.9341, 0.5122], ["O", 0.7133, 0.6341, 0.6537], ["Al", 0.0064, 0.2433, 0.3245], ["O", 0.9543, 0.3875, 0.5441], ["O", 0.511, 0.8626, 0.4314], ["Al", 0.2965, 0.2261, 0.4402], ["O", 0.4687, 0.6931, 0.8159], ["O", 0.1978, 0.5777, 0.4444], ["O", 0.6747, 0.3202, 0.508], ["Al", 0.3042, 0.8757, 0.763], ["O", 0.6567, 0.4002, 0.7142], ["O", 0.2768, 0.4695, 0.5191], ["O", 0.7002, 0.9328, 0.7769], ["O", 0.9566, 0.9674, 0.7854], ["Al", 0.6618, 0.5591, 0.5912], ["Al", 0.6176, 0.3087, 0.7695], ["Al", 0.6301, 0.7972, 0.5807], ["O", 0.0153, 0.7165, 0.4018], ["O", 0.9719, 0.7958, 0.6034], ["Si", 0.1085, 0.0875, 0.5382], ["O", 0.0417, 0.3042, 0.4568], ["O", 0.2994, 0.3938, 0.4279], ["Al", 0.583, 0.0173, 0.5591], ["O", 0.1814, 0.2247, 0.7258], ["Al", 0.6747, 0.9548, 0.4632], ["Al", 0.6222, 0.5361, 0.7087], ["O", 0.4352, 0.2551, 0.784], ["O", 0.2669, 0.8959, 0.6393], ["O", 0.7565, 0.4691, 0.583], ["Si", 0.1989, 0.4339, 0.4645], ["Si", 0.905, 0.644, 0.3527], ["Al", 0.786, 0.6194, 0.8117], ["O", 0.5159, 0.0385, 0.5014], ["O", 0.9077, 0.7866, 0.3344], ["O", 0.9706, 0.0606, 0.3284], ["Al", 0.0423, 0.2613, 0.7244], ["O", 0.184, 0.3027, 0.3437], ["O", 0.6768, 0.4358, 0.8223], ["Al", 0.0253, 0.8659, 0.7632], ["O", 0.4339, 0.4415, 0.8679], ["Al", 0.6347, 0.0357, 0.74], ["O", 0.005, 0.1449, 0.5519], ["Si", 0.8686, 0.0403, 0.801], ["Al", 0.5801, 0.3392, 0.3831], ["O", 0.9116, 0.4578, 0.4495], ["O", 0.7905, 0.1388, 0.4725], ["O", 0.5182, 0.276, 0.2262], ["Al", 0.8552, 0.4578, 0.5233], ["O", 0.3299, 0.168, 0.6744], ["O", 0.7298, 0.7257, 0.8505], ["Al", 0.4129, 0.9034, 0.3099], ["O", 0.4907, 0.6161, 0.5989], ["O", 0.3219, 0.6434, 0.889], ["Al", 0.9192, 0.7705, 0.5385], ["O", 0.9226, 0.19, 0.775], ["Al", 0.2952, 0.1631, 0.7413], ["Al", 0.3498, 0.469, 0.3572], ["O", 0.4052, 0.7644, 0.2684], ["Al", 0.9325, 0.4318, 0.277], ["O", 0.4958, 0.1933, 0.8783], ["Al", 0.694, 0.397, 0.2473], ["O", 0.6197, 0.7578, 0.2123], ["O", 0.7505, 0.303, 0.2884], ["Al", 0.3332, 0.0765, 0.6207], ["O", 0.4055, 0.9961, 0.2596], ["O", 0.7625, 0.1285, 0.58], ["O", 0.5023, 0.3992, 0.5698], ["O", 0.4418, 0.5334, 0.294], ["O", 0.8693, 0.232, 0.3634], ["O", 0.4995, 0.1364, 0.5933], ["O", 0.2727, 0.3803, 0.6246], ["O", 0.0515, 0.62, 0.662], ["O", 0.2983, 0.852, 0.3634], ["O", 0.6171, 0.1482, 0.7864], ["O", 0.2512, 0.1298, 0.2853], ["O", 0.4526, 0.9259, 0.7193], ["O", 0.9608, 0.715, 0.7995], ["O", 0.6417, 0.8923, 0.5258], ["O", 0.2408, 0.1904, 0.5028], ["O", 0.5169, 0.8802, 0.6074], ["O", 0.698, 0.658, 0.7604], ["O", 0.5229, 0.2074, 0.3327], ["Al", 0.8558, 0.8069, 0.6492], ["O", 0.0249, 0.3475, 0.273], ["Al", 0.3456, 0.5209, 0.8452], ["O", 0.5787, 0.9633, 0.8798], ["O", 0.6789, 0.2448, 0.4068], ["Al", 0.377, 0.5442, 0.6571], ["O", 0.5883, 0.9802, 0.337], ["Al", 0.0798, 0.7838, 0.6497], ["Al", 0.4383, 0.806, 0.8577], ["Al", 0.8365, 0.8911, 0.349], ["Al", 0.368, 0.4435, 0.566], ["O", 0.2167, 0.9764, 0.7584], ["O", 0.4001, 0.6588, 0.3733], ["Al", 0.5247, 0.0722, 0.8485], ["Al", 0.4938, 0.333, 0.849], ["Al", 0.5751, 0.1859, 0.465], ["Al", 0.6804, 0.1772, 0.3415], ["Al", 0.88, 0.2901, 0.4292], ["Al", 0.8243, 0.0863, 0.6371], ["O", 0.7326, 0.1018, 0.6874], ["Al", 0.1842, 0.2078, 0.6531], ["O", 0.7738, 0.9005, 0.6284], ["Al", 0.5749, 0.8236, 0.374], ["O", 0.655, 0.7625, 0.3233], ["O", 0.7358, 0.7119, 0.5525], ["O", 0.1944, 0.7033, 0.7472], ["O", 0.4596, 0.5221, 0.7075], ["Al", 0.6002, 0.3078, 0.5685], ["O", 0.3083, 0.6596, 0.6672], ["O", 0.9551, 0.6467, 0.5109], ["O", 0.4892, 0.4293, 0.366], ["Al", 0.3296, 0.7497, 0.4187], ["H", 0.4713, 0.3218, 0.2108], ["H", 0.4002, 0.8055, 0.2359], ["H", 0.6882, 0.7283, 0.208], ["H", 0.8795, 0.424, 0.1856], ["H", 0.7907, 0.8011, 0.8734], ["H", 0.1, 0.3652, 0.8283], ["H", 0.254, 0.6201, 0.9159], ["H", 0.7515, 0.0167, 0.8743]]}, "definitions": "The barrier for holes is the channel's valence edge less the insulator's, and that for electrons is the insulator's conduction edge less the channel's. By our own rule, the glass's valence edge passes over one filled level for every 20 anions, which in oxides usually puts it 0.2 to 0.7 eV under the highest, and with nitrogen can put it further. Its conduction edge passes over up to as many empty levels that are spread over fewer than ten atoms.", "run_times": ["r²SCAN and HSE06 on the channel in our DFT code, 2 runs (3 to 12 atoms): 22 to 28 s each on 16 vCPUs (AMD EPYC, Intel Xeon).", "melt, quench and vibrations of the glass with PET-MAD, 6 runs (125 atoms): 2,697 to 4,099 s each on 4 vCPUs (AMD EPYC).", "r²SCAN relaxation of the glass in our DFT code, 6 runs (125 atoms): 99 to 333 s each on 16 vCPUs (AMD EPYC, Intel Xeon).", "levels of the glass in our DFT code, once with HSE06 and twice with dielectric-dependent PBE0, 6 runs (125 atoms): 133 to 356 s each on 16 vCPUs (AMD EPYC, Intel Xeon).", "melt and quench of the film with PET-MAD, 16 runs (147 atoms): 881 to 2,013 s each on 4 vCPUs (Intel Xeon).", "relaxation of the sheet on the film with PET-MAD and D3, 16 runs (183 atoms): 630 to 2,398 s each on 4 vCPUs (AMD EPYC).", "r²SCAN+rVV10 relaxation of the stack in our DFT code, 16 runs (183 atoms): 53 to 1,229 s each on 16 vCPUs (AMD EPYC, Intel Xeon)."]}